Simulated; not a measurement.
{"formula": "CuPSe", "space_group": "Pnma", "property": "optical response and colour of a metal", "method": {"name": "r²SCAN", "program": "dft", "known_error": "In our tests on 21 metals, its reflectance near 633 nm missed the measured one by 4 percentage points in the median, but by 19 to 28 in copper, TiN and AuAl₂, and in an earlier test by 38 in VN."}, "notes": ["The spectrum is that of independent particles, without local fields or spin–orbit coupling. The free electrons' damping isn't calculated, but taken as 0.1 eV. The transitions between bands are smeared by 0.1 eV, and their lifetimes, which would smooth peaks and dips, are left out.", "A reflectance is a flat surface's at normal incidence, and the colour is that of its mirror reflection in daylight. They and ε are means over polarisations. The film is free-standing and has that mean ε, and the sunlight is AM1.5G. The sphere is far smaller than the wavelength, and a value for a range is a mean over photon energy.", "r²SCAN puts the filled d bands of Cu too high, so any transitions from them begin too low, in a true metal by some tenths of an eV.", "The lowest plasmon is taken as the first energy at which ε₁ rises through zero with an ε₂ under 2, or under 5 if that zero is sharp. The strongest peak of energy loss can lie far higher. Over 8 eV ε₁ often grazes zero, so the plasmon can be many eV wide, and another zero could have counted. Its energy hasn't been tested against measurement.", "The remaining notes are on the crystal's structure and ground state.", "r²SCAN puts Cu's and Ag's filled d levels too high, so such a compound's gap is typically 0.6 to 1.1 eV too narrow, and can close."], "structure": {"cell": {"a": 11.522, "b": 3.723, "c": 5.409}, "sites": [["Cu", "4c", 0.1551, 0.25, 0.1081], ["P", "4c", 0.0109, 0.25, 0.3727], ["Se", "4c", 0.336, 0.25, 0.3277]], "relaxed_in": "r²SCAN", "starting_structure": "a guess, made by putting other elements into another crystal's structure, and relaxing or resizing it with learned potentials"}, "values": {"unscreened_plasma_energy_of_free_electrons_eV": 1.55, "least_unscreened_plasma_energy_over_polarisations_eV": 1.2, "polarisation_of_plasmon_and_onset": "along b", "lowest_plasmon_eV": 18.58, "interband_onset_eV": null, "reflectance_percent": {"450 nm": 38, "550 nm": 37, "633 nm": 33, "650 nm": 33}, "permittivity_at_633_nm": {"ε1": 11, "ε2": 6.3}, "interband_ε2": {"0.5 eV": 16, "0.75 eV": 7.0, "1 eV": 5.8, "1.25 eV": 4.5, "1.5 eV": 6.0, "2 eV": 6.3, "3 eV": 9.9, "5 eV": 6.7}, "colour_CIELAB": {"L*": 67, "a*": -4, "b*": -2, "C*": 5}, "sunlight_absorbed_by_an_opaque_piece_percent": 64, "daylight_through_a_10_nm_film_percent": 40, "width_of_hyperbolic_range_eV": 0.0, "absorption_of_a_small_sphere_in_water_um2_per_um3": {"400 to 700 nm": 9.7, "700 to 1350 nm": 5.4}, "mean_interband_ε2_from_800_to_2500_nm": 6.7}, "ground_state": {"method": "r²SCAN", "program": "dft", "energy_above_hull_meV_per_atom": 6, "magnetic_order": "none"}, "notes_on_the_results": {"notes": ["The DFT code found the electrons' ground state again for the spectrum, with its own PAW datasets, at the structure that an earlier build had relaxed. The spectrum's ε₁ includes, at each photon energy, the part from the empty bands above those that are summed, and from the atoms' cores where their datasets allow that.", "The free electrons' plasma energy is 1.55 eV (1.2 along a, 2.1 along b and 1.2 along c). The plasmon is given for light polarised along b, where the crystal conducts best. That polarisation's ε₁ first rises through zero at 1.23 eV, but with an ε₂ of 4.6 that is too damped to count as a plasmon. With such a loss a zero counts only if its width is under a fifth of its energy, and this one's is 0.46 eV. The lowest zero that is sharp, or has little loss, is the plasmon at 18.58 eV.", "Up to 8 eV, the mean ε₂ of the transitions between bands has local peaks of 12 at 2.6 eV and 9.5 at 6.2 eV. For light polarised along b, the ε₂ of the transitions between bands is already over 1 at 0.3 eV, the lowest energy that is looked at, so no onset is given. A clear window, in which it stays under 1 just above the plasmon, is looked for only where the plasmon lies under 5 eV.", "At 633 nm, by axis, ε is 13 + 9.5i along a, 7.4 + 4.4i along b and 13 + 4.9i along c. Depending on the polarisation, it reflects 38% along a, 26% along b and 34% along c, a contrast of 12 points.", "Between 0.5 and 5 eV, a small sphere of it in water absorbs with its most prominent peak at 4.40 eV, where its cross-section for each volume is 45 μm² per μm³ and ε is −0.25 + 7.1i for the polarisation that absorbs most. The sphere's plasmon needs ε₁ near −3.5 and a small ε₂.", "From 6.46 eV to 7.35 eV, ε₁ is negative for one polarisation and positive for another, and that is the widest of several such stretches. But to count as hyperbolic it has to be larger in size than ε₂ in both, and no such range is 0.05 eV wide. Within that stretch it comes nearest at 6.94 eV, where ε is −1.4 + 9.3i along a, 0.90 + 6.8i along b and 1.2 + 7.4i along c."]}, "run_times": {"this_property": ["r²SCAN single point with independent-particle optics (12 atoms, 270 k-points, 70 empty bands, k·p interpolation between 135 of the k-points): 56 s on 16 vCPUs (Intel Xeon)."]}}